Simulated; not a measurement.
{"formula": "CaMg2MoN4", "space_group": "Pmn2_1", "property": "dielectric response", "method": {"name": "r²SCAN perturbation theory, at 0 K", "program": "dft", "known_error": "In our tests against measurements, in r²SCAN, electronic permittivities under 5, in transition metals' compounds, were typically 10% off (4 crystals), and static ones under 20 were 4% off (85, mostly measured at room temperature)."}, "notes": ["The indices and the reflectance, at normal incidence, hold well below the gap and above the vibrations, and the polarisability is by Clausius and Mossotti's relation. A single permittivity is a mean over directions, and the single index and the reflectance follow from the mean electronic permittivity. The principal indices are listed lowest first, and the birefringence is their spread.", "Tensors have x along a and y in the plane of a and b, and a Born tensor is that of the atom at its site's listed position, with a row for each direction of the field. An element's sites are numbered in the structure's order.", "The listed frequencies are harmonic, at Γ and transverse, with each degenerate set given once. Stability away from Γ wasn't calculated.", "The static permittivity is for a cell that keeps its shape, so it leaves out any part from a piezoelectric strain.", "The remaining notes are on the crystal's structure and ground state.", "The gap in r²SCAN is typically 20 to 30% too narrow, by our tests."], "caution": "Some of these results are doubtful; see the notes after them.", "structure": {"cell": {"a": 7.186, "b": 5.843, "c": 5.317}, "sites": [["Ca", "2a", 0, 0.1676, 0], ["Mg", "4b", 0.2464, 0.3306, 0.4831], ["Mo", "2a", 0, 0.8128, 0.4731], ["N", "2a", 0, 0.1317, 0.5379], ["N", "2a", 0, 0.7837, 0.1267], ["N", "4b", 0.2117, 0.6689, 0.5936]], "relaxed_in": "r²SCAN", "starting_structure": "a calculated one from the Alexandria database"}, "values": {"static_permittivity": 10.2, "electronic_permittivity": 4.93, "ionic_permittivity": 5.27, "refractive_index": 2.22, "principal_refractive_indices": [2.186, 2.233, 2.243], "birefringence": 0.057, "reflectance_below_the_gap": 0.144, "electronic_polarisability_Å3_per_formula_unit": 15.1, "static_permittivity_tensor": [[9.63, 0, 0], [0, 9.47, 0], [0, 0, 11.5]], "electronic_permittivity_tensor": [[4.99, 0, 0], [0, 4.78, 0], [0, 0, 5.03]], "born_charges_e": [{"site": "Ca", "mean": 2.36, "tensor": [[2.77, 0, 0], [0, 1.97, -0.06], [0, -0.4, 2.34]]}, {"site": "Mg", "mean": 2.13, "tensor": [[1.91, -0.32, -0.32], [0.31, 2.34, 0.13], [0.44, -0.25, 2.15]]}, {"site": "Mo", "mean": 3.32, "tensor": [[3.53, 0, 0], [0, 2.94, -0.23], [0, -0.24, 3.5]]}, {"site": "N1", "mean": -2.39, "tensor": [[-1.52, 0, 0], [0, -3.77, -0.47], [0, -0.41, -1.89]]}, {"site": "N2", "mean": -2.39, "tensor": [[-1.39, 0, 0], [0, -1.44, -0.16], [0, -0.08, -4.35]]}, {"site": "N3", "mean": -2.58, "tensor": [[-3.61, 1.15, -0.84], [0.75, -2.19, 0.34], [-0.93, 0.41, -1.95]]}], "infrared_active_frequencies_cm-1": [166, 169, 174, 184, 214, 217, 243, 266, 272, 291, 304, 322, 323, 338, 343, 362, 377, 379, 416, 444, 446, 447, 467, 494, 496, 516, 516, 542, 680, 714, 723, 723, 760, 883, 891], "permittivity_that_each_adds": [0.0, 0.0, 0.04, 0.03, 0.07, 0.66, 0.23, 0.02, 0.19, 0.1, 0.25, 0.35, 0.28, 0.12, 0.19, 0.05, 0.16, 0.0, 0.0, 0.04, 0.04, 0.06, 0.17, 0.06, 0.13, 0.36, 0.07, 0.09, 0.0, 0.52, 0.64, 0.31, 0.04, 0.0, 0.01], "other_optical_frequencies_cm-1": [129, 180, 248, 255, 307, 398, 435, 513, 537, 788], "highest_polar_longitudinal_frequency_cm-1": 901}, "ground_state": {"method": "r²SCAN", "program": "dft", "energy_above_hull_meV_per_atom": 1, "magnetic_order": "none"}, "notes_on_the_results": {"notes": ["The k-mesh may be coarse for the vibrations. It wasn't refined further, since a small error in their forces would change the static permittivity by under 4%.", "Of the 5.27 that the ions add to the mean permittivity, 0.66 comes from the vibration at 217 cm⁻¹ (kinetic energy 77% Ca and 13% Mo), 0.64 from that at 723 cm⁻¹ (83% N and 17% Mo) and 0.52 from that at 714 cm⁻¹ (86% N and 14% Mo). The polar vibrations' mean frequency, weighted by what each adds and taken over inverse squares, is 347 cm⁻¹.", "The lowest optical vibration's kinetic energy is 39% Ca, 35% Mo and 24% N, and the highest one's 97% N."]}, "run_times": {"this_property": ["r²SCAN DFPT Γ-point phonons, permittivity and Born charges with their ground state (16 atoms, 48 k-points, further k-points of its own for the field's response): 32 s on 16 vCPUs (Intel Xeon)."]}}